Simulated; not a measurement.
{"formula": "Rb2KCd2Cl7", "space_group": "I4/mmm", "property": "effective masses", "method": {"name": "r²SCAN+rVV10 without spin–orbit coupling or phonons, as the bare bands' conductivity masses, averaged over each edge's carriers at 300 K", "program": "The DFT code and BoltzTraP2 26.3.1", "known_error": "In our tests against HSE06 with spin–orbit coupling, r²SCAN's mean masses were 8% off for the electrons of 12 semiconductors and 13% off for the holes of nine, which were mostly too light."}, "notes": ["A carrier's mass is the harmonic mean over directions.", "The distance to the next band is the least at one k-point, among the states within 0.1 eV of the edge.", "Coordinates of k are in the reciprocal axes of the conventional cell.", "The remaining notes are on the crystal's structure and ground state.", "The gap of a halide in r²SCAN+rVV10 is typically 25 to 35% too narrow, by our tests."], "structure": {"cell": {"a": 5.167, "c": 26.185}, "sites": [["Rb", "4e", 0, 0, 0.1794], ["K", "2a", 0, 0, 0], ["Cd", "4e", 0, 0, 0.3999], ["Cl", "2b", 0, 0, 0.5], ["Cl", "4e", 0, 0, 0.3023], ["Cl", "8g", 0, 0.5, 0.0936]], "relaxed_in": "r²SCAN+rVV10", "starting_structure": "a calculated one from the Alexandria database"}, "values": {"electron_mass_mₑ": 0.47, "electron_masses_by_direction_mₑ": {"in the ab plane": 0.35, "along c": 1.6}, "electron_density_of_states_mass_mₑ": 0.53, "effective_density_of_conduction_states_at_300_K_per_cm3": 9.8e+18, "conduction_bottom_at": "Γ", "distance_to_the_next_conduction_band_eV": 1.17, "hole_mass_mₑ": 2.0, "hole_masses_by_direction_mₑ": {"in the ab plane": 1.3, "along c": 36}, "hole_density_of_states_mass_mₑ": 10, "effective_density_of_valence_states_at_300_K_per_cm3": 8.5e+20, "valence_top_at": "zone-boundary point k = (0.5, 0, 0.5)", "distance_to_the_next_valence_band_eV": 0.02}, "ground_state": {"method": "r²SCAN+rVV10", "program": "dft", "energy_above_hull_meV_per_atom": 34, "magnetic_order": "none"}, "run_times": {"this_property": ["r²SCAN+rVV10 single point with band energies, 2 runs (12 atoms, 25 k-points): 4 s (bands at 1 k-point) and 13 s (bands at 22 k-points) on 4 vCPUs.", "r²SCAN+rVV10 single point with band energies, 5 runs (12 atoms, 25 k-points): from 10 s (bands at 150 k-points) to 35 s (bands at 247 k-points) on 16 vCPUs, summing to 94 s.", "BoltzTraP2, band interpolation and Boltzmann transport (12 atoms, 8 bands, 510 irreducible k-points): 9 s on 4 vCPUs (Intel Xeon).", "Together these used 27 vCPU-minutes."]}}